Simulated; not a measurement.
{"formula": "BaSrMgSbP", "space_group": "Cmc2_1", "property": "second-order optical susceptibility", "method": {"name": "r²SCAN perturbation theory to third order, for the electrons at low frequency with the ions held, on the structure from r²SCAN+rVV10", "program": "The DFT code, with our own scripts for the figures over directions", "known_error": "In our tests on CdTe, ZnGeP₂, GaAs and ZnO, whose gaps in r²SCAN are under 1.5 eV, the largest entries were 1.2, 1.2, 1.35 and 3.2 times those measured with infrared light (ZnO's by Zu et al., arXiv:2304.14532), and a smaller entry was far rougher."}, "notes": ["The response has local fields but no excitons, and keeps r²SCAN's own gap, which is about 1.0 eV on its k-mesh, though a mesh can miss the band edges.", "d is half of χ⁽²⁾, in Voigt's notation with x, y and z along a, b and c. Symmetry, and Kleinman's at low frequency, gives the entries that aren't listed, and all change sign in the inverted crystal.", "A powder's d is Kurtz and Perry's root mean square over orientations, which ignores phase matching. The largest d is a size, without its sign.", "The values leave out spin–orbit coupling.", "The remaining notes are on the crystal's structure and ground state.", "Without spin–orbit coupling, a narrow gap in r²SCAN+rVV10 of a compound of Sb, Te, Hg or Tl can be too wide as well as too narrow."], "values": {"powder_d_pm_per_V": 12.9, "largest_d_with_pump_and_harmonic_polarised_alike_pm_per_V": 30.7, "light_polarised_for_that_d": "along c", "d_pm_per_V": {"d33": -30.7, "d31": 0.48, "d32": 0.36}, "refractive_indices_for_light_polarised": {"along a": 2.833, "along b": 2.806, "along c": 2.853}, "miller_ratio_pm_per_V": 0.038}, "structure": {"cell": {"a": 4.579, "b": 17.342, "c": 8.055}, "sites": [["Ba", "4a", 0, 0.2185, 0], ["Sr", "4a", 0, 0.0365, 0.3668], ["Mg", "4a", 0, 0.4062, 0.2059], ["Sb", "4a", 0, 0.4329, 0.572], ["P", "4a", 0, 0.1592, 0.6277]], "relaxed_in": "r²SCAN+rVV10", "starting_structure": "a calculated one from the Open Quantum Materials Database"}, "ground_state": {"method": "r²SCAN+rVV10", "program": "dft", "energy_above_hull_meV_per_atom": 19, "magnetic_order": "none"}, "notes_on_the_results": {"notes": ["Miller's ratio is the powder's d over the cube of the mean linear susceptibility. The run bounds its own numerical error at 0.12 pm/V in an entry of d."]}, "run_times": {"this_property": ["r²SCAN DFPT Raman tensors and χ⁽²⁾ with their ground state (10 atoms, 75 k-points, 1,183-point k-mesh for the density and further k-points of its own for the field's response): 12 min on 16 vCPUs (Intel Xeon)."]}}